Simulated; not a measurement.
{"formula": "Li2Cu2O(SO4)2", "space_group": "P4_2", "property": "lattice thermal conductivity", "of": {"temperature_K": 300}, "method": {"name": "the phonons' Boltzmann equation with three-phonon, four-phonon and isotope scattering but none by spins, and wave-like tunnelling between branches, on forces from r²SCAN", "program": "The DFT code, phono3py 4.13 and FourPhonon 1.3, with our own scripts for the force constants", "known_error": "In our tests near 300 K, some in PBEsol, crystals that were too anharmonic for this method or had imaginary modes came out at 0.3 to 4 times the measured value."}, "notes": ["The crystal is taken as perfectly ordered, and any mixing of its elements on one kind of site, as in a solid solution, would usually lower the conductivity, and greatly if their masses differ widely.", "The forces are those of the antiferromagnetic state that was calculated, at 0 K. Heat that the spins carry is left out, and so is their scattering of phonons. That scattering would lower the lattice's part, above all where the spins are disordered. In our test at 300 K, MnF₂, MnO and MnTe, and NiO and Fe₂O₃ with a U, came out at 0.7 to 1.4 times their measured conductivities, but Cr₂O₃ at 3.4 times.", "An element's sites are numbered in the order in which the structure lists them.", "Wavevectors q are in the reciprocal axes of the conventional cell.", "The remaining notes are on the crystal's structure and ground state.", "r²SCAN can choose the wrong magnetic order, or give one to a crystal that really has none."], "caution": "Some of these results are doubtful; see the notes after them.", "values": {"conductivity_W_per_m_K": null}, "structure": {"cell": {"a": 8.313, "c": 5.072}, "sites": [["Li", "2a", 0, 0, 0], ["Li", "2c", 0, 0.5, 0.2257], ["Cu", "4d", 0.338, 0.4348, 0.2338], ["S", "4d", 0.18, 0.2741, 0.7377], ["O", "2b", 0.5, 0.5, 0.4856], ["O", "4d", 0.0398, 0.1658, 0.7507], ["O", "4d", 0.1698, 0.3657, 0.4855], ["O", "4d", 0.17, 0.3905, 0.9613], ["O", "4d", 0.1846, 0.669, 0.2521]], "relaxed_in": "r²SCAN", "starting_structure": "a calculated one from the Materials Cloud three-dimensional crystals database, as copied in the data set Massive Atomic Diversity"}, "ground_state": {"method": "r²SCAN", "program": "dft", "energy_above_hull_meV_per_atom": 3, "magnetic_order": "antiferromagnetic"}, "notes_on_the_results": {"notes": ["The conductivity isn't settled, since the calculation gives its phonons a mean width of 9.3% of their frequencies, which is too wide for the method, whose limit is 8%. That width may be the method's error, since the crystal has stiff bonds, with phonons up to 1228 cm⁻¹, and where such bonds swing, as in a molecular ion, this method can overstate four-phonon scattering. Without four-phonon scattering, whose calculated rates are unsure once they are so high, the mean width would be 5.0%. The fitted force constants give no imaginary phonon.", "The solution itself came to 1.23 W/(m K), as a mean over directions. That and the figures below may be far off, and count as no values. In our tests, crystals that were too anharmonic mostly came out at 0.4 to 0.9 times their measured conductivities, but CuI at 4 times. The force constants were fitted to the forces in 36 randomly displaced supercells, with Born charges found by perturbation theory with PBEsol+U, on the crystal as relaxed in that, with a U of 7 eV on Cu.", "By direction, the solution came to 0.82 W/(m K) in the plane of a and b, and 2.06 along c.", "The heat capacity is 2.39 MJ/(m³ K). In displacements as large as classical thermal motion's, the cubic forces are 14% of the harmonic ones. The strongest bonds set that figure, which says little of a loosely held atom. Over all the modes, most of which carry little heat, the phonons' widths are on average 9.3% of their frequencies, and would be 5.0% without four-phonon scattering. Four-phonon collisions make 33% of the scattering of those that carry the heat.", "Half of the heat is carried by phonons below 88 cm⁻¹, and nine tenths below 483, in a spectrum that reaches 1228 and whose widest gap runs from 682 to 995. Half is carried by free paths of over 1.5 nm, in modes that hold 3.9% of the heat capacity. Half is carried by phonons that are faster than 2.3 km/s, and half by those that live longer than 0.56 ps. These medians follow whichever modes still carry the heat, so more scattering can raise them. Those figures are of the mean over directions. In the worst one, half of the heat is carried by modes that hold 1.9% of the heat capacity, and the carriers' velocities have a median component that way of 1.3 km/s, and their lifetimes a median of 0.67 ps. In the best, those are 2.6%, 2.3 km/s and 0.51 ps.", "By frequency, in steps of 100 cm⁻¹ from zero, the shares of the heat are 56, 20, 8, 2, 5 and 6%, with 4% above 600. By branch, counted from the lowest at each wavevector, the first 6 carry 10, 16, 5, 6, 10 and 4%, and the other 84 together 50%.", "These are the 8 modes with the largest shares of the heat on this mesh of 175 wavevectors, each with its number of equivalent wavevectors, its frequency, speed and lifetime, and their joint share: branch 2 at q = (1/5, 0, 1/7), ×8, 35 cm⁻¹, 2.8 km/s, 2.9 ps, 3.6%; branch 2 at q = (0, 0, 1/7), ×2, 24 cm⁻¹, 2.7 km/s, 6.5 ps, 2.4%; branch 2 at q = (1/5, 0, 0), ×4, 23 cm⁻¹, 2.7 km/s, 4.0 ps, 2.2%; branch 1 at q = (0, 0, 1/7), ×2, 23 cm⁻¹, 2.8 km/s, 5.6 ps, 2.2%; branch 1 at q = (1/5, 0, 1/7), ×8, 32 cm⁻¹, 2.4 km/s, 1.8 ps, 1.9%; branch 5 at q = (2/5, 1/5, 1/7), ×8, 78 cm⁻¹, 5.3 km/s, 0.56 ps, 1.7%; branch 5 at q = (1/5, 2/5, 1/7), ×8, 79 cm⁻¹, 5.2 km/s, 0.46 ps, 1.5%; branch 2 at q = (1/5, 1/5, 0), ×4, 31 cm⁻¹, 2.6 km/s, 3.2 ps, 1.5%. The modes nearest Γ also stand for the longer waves that the mesh misses, so their shares, and those of the lowest frequencies, depend on the mesh. The four-phonon rates are sampled at random, so the lifetime and share of a mode that is scattered mostly that way can be far off.", "It would be 43% higher without four-phonon scattering, 1% higher with one isotope of each element, and 2% lower by relaxation times, which treat every collision as resisting the flow. Tunnelling between modes gives 52% of it, or 0.65 W/(m K), which is left out of the shares of the heat above. Our own correction for the longest sound waves, which phono3py's mesh samples poorly, gives 3% of the conductivity. In grains of 100 nm, whose walls scatter every phonon, it is 1.21 W/(m K), or 98% as much. That includes 0.65 W/(m K) of tunnelling, which was calculated again with the walls' scattering added to the modes' widths. Of the heat in those grains, tunnelling aside, half is carried below 90 cm⁻¹ and nine tenths below 489, and the lowest three branches carry 29%. With tunnelling, the conductivity within such a grain is 0.81 W/(m K) along a, 0.81 along b and 2.02 along c. Tunnelling isn't calculated again for the mean values without four-phonon scattering and with one isotope of each element, but is held at 0.65 W/(m K).", "By the fitted force constants, the lowest optical mode at Γ is 37 cm⁻¹, with 76% of its kinetic energy on O (38% on O4 and 33% on O3), 13% on Cu and 10% on S; and the lowest mode of the waves that double the cell, at X, is 22 cm⁻¹, moving the atoms mostly along c, with 47% of its kinetic energy on O (21% on O3 and 20% on O4), 38% on Cu and 12% on S. Under 40 cm⁻¹ the fit can be off by tens of cm⁻¹, and can hide a weak instability. A mode can be low because its atoms are heavy, so these shares needn't show which atom is held most loosely.", "At 300 K its phonons are strongly damped. Heat then also shifts their frequencies, which is left out, and can change the value by a third or more. The widths and the four-phonon share may be too high, and the conductivity too low, since the crystal has stiff bonds, with phonons up to 1228 cm⁻¹, and where such bonds swing, as in a molecular ion, this method can overstate four-phonon scattering.", "A separate calculation of its harmonic spectrum, by frozen waves, found no imaginary mode at its own wavevectors.", "The remaining notes are on the crystal's structure and ground state.", "The crystal's relaxation began in space group P4_2/m with 30 atoms in the primitive cell, and didn't keep that symmetry.", "A non-collinear magnetic order, of which none was calculated, is likely to be lower.", "Without a U, the gap in r²SCAN of a compound with moments on an open d shell can be several times too narrow."]}, "run_times": {"this_property": ["Drawing of randomly displaced supercells: 5 s on 4 vCPUs (Intel Xeon).", "r²SCAN single point, 40 runs (spin-polarised): from 51 s (180 atoms, 4 k-points) to 6.2 min (300 atoms, 2×2×2 k-mesh) on 16 vCPUs (AMD EPYC), summing to 86 min.", "PBEsol+U single point, 3 runs (60 atoms, spin-polarised): from 15 s (3×3×3 k-mesh) to 31 s (64 k-points) on 16 vCPUs (AMD EPYC), summing to 63 s.", "PBEsol+U search for the lowest filling of the orbitals (60 atoms, 4 k-points, spin-polarised, light settings): 54 s on 4 vCPUs (AMD EPYC).", "PBEsol+U relaxation (60 atoms, 3×3×3 k-mesh, spin-polarised, 8 steps): 41 s on 16 vCPUs (AMD EPYC).", "PBEsol+U single point with band energies, 2 runs (60 atoms, 64 k-points, spin-polarised): 59 s (bands at 29 k-points) and 64 s (bands at 25 k-points) on 16 vCPUs (AMD EPYC).", "PBEsol+U DFPT permittivity and Born charges with their ground state (60 atoms, 36 k-points, further k-points of its own for the field's response, spin-polarised): 1.7 min on 16 vCPUs (AMD EPYC).", "phono3py and FourPhonon, phonon Boltzmann transport with three-phonon scattering and randomly sampled four-phonon processes, after a fit of force constants to given forces (30 atoms, 175 three-phonon q-points): 8.7 min on 16 vCPUs (AMD EPYC).", "Together these used 27 vCPU-hours."]}}